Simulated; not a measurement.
{"formula": "MgZrSe3", "space_group": "P2_1/m", "property": "spin–orbit splittings at the band edges", "method": {"name": "r²SCAN with spin–orbit coupling", "program": "dft", "known_error": "In our tests on 11 semiconductors with no atom heavier than tellurium, r²SCAN's split-off energies were typically 5% under the measured ones (in Carrier and Wei, arXiv:cond-mat/0403409), while its gaps are usually too narrow, and its spin splittings have had only one test against measurement (Sakano et al., arXiv:1205.3005)."}, "notes": ["The bands, and so the gap, were made self-consistent with spin–orbit coupling, with no atom moved.", "The crystal has an inversion, which with time reversal keeps every level twofold, so no band's spins are split."], "caution": "Some of these results are doubtful; see the notes after them.", "values": {"r²SCAN_gap_without_the_coupling_eV": 0.84, "r²SCAN_gap_with_the_coupling_eV": 0.75, "valence_top_at": "Γ", "conduction_bottom_at": "Γ", "valence_spin_splitting_meV": 0, "valence_spin_splitting_coefficient_α_eV_Å": 0, "conduction_spin_splitting_meV": 0, "conduction_spin_splitting_coefficient_α_eV_Å": 0}, "structure": {"cell": {"a": 6.796, "b": 3.845, "c": 9.387, "beta": 101.65}, "sites": [["Mg", "2e", 0.2168, 0.25, 0.47], ["Zr", "2e", 0.3483, 0.25, 0.8364], ["Se", "2e", -0.0132, 0.25, 0.678], ["Se", "2e", 0.5392, 0.25, 0.3425], ["Se", "2e", 0.7358, 0.25, -0.01]], "relaxed_in": "r²SCAN+rVV10", "starting_structure": "a calculated one from the Alexandria database"}, "ground_state": {"method": "r²SCAN+rVV10", "program": "dft", "energy_above_hull_meV_per_atom": 50, "magnetic_order": "none"}, "notes_on_the_results": {"notes": ["Without the coupling, the valence edge at Γ has three levels within 306 meV. With it, the second pair of levels there lies 172 meV lower than the first, and the third 559 meV lower. The closest fit to one threefold level has a split-off energy of 416 meV. That doesn't count as a value, since levels so far apart may be unrelated, and fit by chance.", "Without the coupling, the conduction edge isn't a threefold level that lies clear of the other bands, so it gets no split-off energy.", "The remaining notes are on the crystal's structure and ground state.", "The crystal's relaxation moved far from the starting structure.", "At its size, the gap in r²SCAN+rVV10 is typically 20 to 40% too narrow, by our tests, and can be under half the real one."]}, "run_times": {"this_property": ["r²SCAN single point, 2 runs (10 atoms): 7 s (36 k-points) and 16 s (160 k-points) on 4 vCPUs (AMD EPYC).", "r²SCAN single point with band energies (10 atoms, 96 k-points, bands at 161 k-points): 9 s on 16 vCPUs (AMD EPYC).", "r²SCAN single point with band energies, 2 runs (10 atoms, 96 k-points): 13 s (bands at 10 k-points) and 17 s (bands at 33 k-points) on 4 vCPUs (AMD EPYC).", "r²SCAN+SOC single point with band energies (10 atoms, 60 k-points, with a search for the band edges over many further k-points): 12 s on 16 vCPUs (AMD EPYC).", "Together these used 9.1 vCPU-minutes."]}}